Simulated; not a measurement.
{"formula": "Ag3SF", "space_group": "P2_1/c", "property": "spin–orbit splittings at the band edges", "method": {"name": "r²SCAN with spin–orbit coupling", "program": "dft", "known_error": "In our tests on 11 semiconductors with no atom heavier than tellurium, r²SCAN's split-off energies were typically 5% under the measured ones (in Carrier and Wei, arXiv:cond-mat/0403409), while its gaps are usually too narrow, and its spin splittings have had only one test against measurement (Sakano et al., arXiv:1205.3005)."}, "notes": ["The bands, and so the gap, were made self-consistent with spin–orbit coupling, with no atom moved.", "The crystal has an inversion, which with time reversal keeps every level twofold, so no band's spins are split.", "The remaining notes are on the crystal's structure and ground state.", "r²SCAN puts Cu's and Ag's filled d levels too high, so such a compound's gap is typically 0.6 to 1.1 eV too narrow, and can close."], "structure": {"cell": {"a": 6.659, "b": 6.384, "c": 9.204, "beta": 117.82}, "sites": [["Ag", "4e", 0.0272, 0.1049, 0.2517], ["Ag", "4e", 0.3019, 0.1903, 0.0632], ["Ag", "4e", 0.3685, 0.6224, 0.0403], ["S", "4e", 0.3024, 0.1127, 0.7952], ["F", "4e", 0.151, 0.6523, 0.5854]], "relaxed_in": "r²SCAN", "starting_structure": "a calculated one from the Alexandria database"}, "values": {"r²SCAN_gap_without_the_coupling_eV": 0.41, "r²SCAN_gap_with_the_coupling_eV": 0.41, "valence_top_at": "Γ", "conduction_bottom_at": "Γ", "valence_spin_splitting_meV": 0, "valence_spin_splitting_coefficient_α_eV_Å": 0, "conduction_spin_splitting_meV": 0, "conduction_spin_splitting_coefficient_α_eV_Å": 0}, "ground_state": {"method": "r²SCAN", "program": "dft", "energy_above_hull_meV_per_atom": 7, "magnetic_order": "none"}, "notes_on_the_results": {"notes": ["Without the coupling, neither edge is a threefold level that lies clear of the other bands, so no split-off energy is given."]}, "run_times": {"this_property": ["r²SCAN+SOC single point with band energies (20 atoms, 48 k-points, with a search for the band edges over many further k-points): 31 s on 16 vCPUs (AMD EPYC)."]}}